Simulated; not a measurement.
{"formula": "NiCo5O12", "space_group": "P-1", "property": "infrared spectrum", "method": {"name": "r²SCAN+U+rVV10 (U = 2.4 eV on Ni and 2.3 eV on Co), from the harmonic vibrations at Γ and the Born charges, with those charges from Berry phases, and with the electronic permittivity in HSE06", "program": "dft", "known_error": "In our tests of r²SCAN on 200 measured infrared and Raman lines of 41 crystals, half of the frequencies were within 1.6% and nine in ten within 7%, soft ones worst, but no intensity was compared with a measurement; none of those tests was on a magnet."}, "notes": ["In our tests HSE06's electronic permittivity was 5% below the measured one in MnO, and 7 to 25% below PBEsol+U's in four oxides.", "By symmetry, the optical modes are 24Ag, seen in Raman spectra alone; and 27Au, seen in infrared spectra alone.", "Only a few kinds of bond are examined in naming a mode's motion, so it may also stretch others.", "The lines are at their harmonic, transverse frequencies. Stability away from Γ wasn't calculated. Intensities are areas, averaged over directions and for a mole of the formula as it's written. A relative one has the largest as 100, and is null where symmetry forbids the line. Only the main shares of the kinetic energy are given.", "The remaining notes are on the crystal's structure and ground state.", "The crystal's structure is within 0.1 Å of space group C2/m.", "In our tests on oxides, the gap in r²SCAN with a U missed measured ones by 0.5 eV on average, and was about as often too wide as too narrow.", "r²SCAN+U+rVV10 can choose the wrong magnetic order, or give one to a crystal that really has none.", "With a U, an order of the d orbitals can distort a crystal far more than it really does."], "values": {"infrared_active_lines": 27, "strongest_line_cm-1": 596, "its_intensity_km_per_mol": 4960, "total_intensity_km_per_mol": 12942, "highest_polar_longitudinal_frequency_cm-1": 730, "lines": [{"frequency_cm-1": 37, "symmetry": "Au", "relative_intensity": 0, "raman_active": false, "kinetic_energy": "Co 55%, O 35%"}, {"frequency_cm-1": 39, "symmetry": "Au", "relative_intensity": 0, "raman_active": false, "kinetic_energy": "Co 55%, O 35%"}, {"frequency_cm-1": 78, "symmetry": "Au", "relative_intensity": 0, "raman_active": false, "kinetic_energy": "Co 56%, O 34%"}, {"frequency_cm-1": 216, "symmetry": "Ag", "relative_intensity": null, "raman_active": true, "kinetic_energy": "Co 79%, O 21%"}, {"frequency_cm-1": 222, "symmetry": "Au", "relative_intensity": 0, "raman_active": false, "kinetic_energy": "Co 82%, O 18%"}, {"frequency_cm-1": 223, "symmetry": "Ag", "relative_intensity": null, "raman_active": true, "kinetic_energy": "Co 82%, O 18%"}, {"frequency_cm-1": 246, "symmetry": "Au", "relative_intensity": 0, "raman_active": false, "kinetic_energy": "Ni 46%, O 27%, Co 27%"}, {"frequency_cm-1": 385, "symmetry": "Au", "relative_intensity": 0, "raman_active": false, "kinetic_energy": "Co 74%, O 26%"}, {"frequency_cm-1": 385, "symmetry": "Ag", "relative_intensity": null, "raman_active": true, "kinetic_energy": "Co 74%, O 26%"}, {"frequency_cm-1": 396, "symmetry": "Ag", "relative_intensity": null, "raman_active": true, "kinetic_energy": "Co 75%, O 25%"}, {"frequency_cm-1": 402, "symmetry": "Au", "relative_intensity": 0, "raman_active": false, "kinetic_energy": "Co 48%, O 28%, Ni 24%"}, {"frequency_cm-1": 403, "symmetry": "Ag", "relative_intensity": null, "raman_active": true, "kinetic_energy": "Co 73%, O 27%"}, {"frequency_cm-1": 403, "symmetry": "Au", "relative_intensity": 0, "raman_active": false, "kinetic_energy": "Co 51%, O 27%, Ni 22%"}, {"frequency_cm-1": 407, "symmetry": "Au", "relative_intensity": 0, "raman_active": false, "kinetic_energy": "Ni 51%, Co 26%, O 22%"}, {"frequency_cm-1": 409, "symmetry": "Ag", "relative_intensity": null, "raman_active": true, "kinetic_energy": "Co 76%, O 24%"}, {"frequency_cm-1": 461, "symmetry": "Au", "relative_intensity": 0, "raman_active": false, "kinetic_energy": "O 92%"}, {"frequency_cm-1": 461, "symmetry": "Ag", "relative_intensity": null, "raman_active": true, "kinetic_energy": "O 94%"}, {"frequency_cm-1": 464, "symmetry": "Au", "relative_intensity": 0, "raman_active": false, "kinetic_energy": "O 91%"}, {"frequency_cm-1": 477, "symmetry": "Au", "relative_intensity": 0, "raman_active": false, "kinetic_energy": "O 94%"}, {"frequency_cm-1": 486, "symmetry": "Ag", "relative_intensity": null, "raman_active": true, "kinetic_energy": "O 92%"}, {"frequency_cm-1": 489, "symmetry": "Au", "relative_intensity": 0, "raman_active": false, "kinetic_energy": "O 91%"}, {"frequency_cm-1": 492, "symmetry": "Ag", "relative_intensity": null, "raman_active": true, "kinetic_energy": "O 91%"}, {"frequency_cm-1": 493, "symmetry": "Ag", "relative_intensity": null, "raman_active": true, "kinetic_energy": "O 85%", "motion": "stretches Co–O"}, {"frequency_cm-1": 497, "symmetry": "Ag", "relative_intensity": null, "raman_active": true, "kinetic_energy": "O 86%", "motion": "stretches Co–O"}, {"frequency_cm-1": 497, "symmetry": "Au", "relative_intensity": 0, "raman_active": false, "kinetic_energy": "O 83%, Co 17%", "motion": "stretches Co–O"}, {"frequency_cm-1": 498, "symmetry": "Ag", "relative_intensity": null, "raman_active": true, "kinetic_energy": "O 88%", "motion": "stretches Co–O"}, {"frequency_cm-1": 518, "symmetry": "Au", "relative_intensity": 0, "raman_active": false, "kinetic_energy": "O 74%, Co 17%"}, {"frequency_cm-1": 527, "symmetry": "Ag", "relative_intensity": null, "raman_active": true, "kinetic_energy": "O 100%", "motion": "stretches Co–O"}, {"frequency_cm-1": 529, "symmetry": "Ag", "relative_intensity": null, "raman_active": true, "kinetic_energy": "O 100%", "motion": "stretches Co–O"}, {"frequency_cm-1": 537, "symmetry": "Ag", "relative_intensity": null, "raman_active": true, "kinetic_energy": "O 98%"}, {"frequency_cm-1": 540, "symmetry": "Ag", "relative_intensity": null, "raman_active": true, "kinetic_energy": "O 98%"}, {"frequency_cm-1": 571, "symmetry": "Au", "relative_intensity": 2, "raman_active": false, "kinetic_energy": "O 82%, Co 17%", "motion": "stretches Co–O"}, {"frequency_cm-1": 574, "symmetry": "Ag", "relative_intensity": null, "raman_active": true, "kinetic_energy": "O 82%, Co 18%", "motion": "stretches Co–O"}, {"frequency_cm-1": 574, "symmetry": "Au", "relative_intensity": 1, "raman_active": false, "kinetic_energy": "O 80%, Co 18%", "motion": "stretches Co–O"}, {"frequency_cm-1": 576, "symmetry": "Ag", "relative_intensity": null, "raman_active": true, "kinetic_energy": "O 79%, Co 21%", "motion": "stretches Co–O"}, {"frequency_cm-1": 579, "symmetry": "Au", "relative_intensity": 8, "raman_active": false, "kinetic_energy": "O 82%, Co 16%", "motion": "stretches Co–O"}, {"frequency_cm-1": 582, "symmetry": "Au", "relative_intensity": 1, "raman_active": false, "kinetic_energy": "O 83%"}, {"frequency_cm-1": 583, "symmetry": "Ag", "relative_intensity": null, "raman_active": true, "kinetic_energy": "O 100%"}, {"frequency_cm-1": 591, "symmetry": "Ag", "relative_intensity": null, "raman_active": true, "kinetic_energy": "O 83%, Co 17%", "motion": "stretches Co–O"}, {"frequency_cm-1": 595, "symmetry": "Ag", "relative_intensity": null, "raman_active": true, "kinetic_energy": "O 98%"}, {"frequency_cm-1": 596, "symmetry": "Au", "relative_intensity": 100, "raman_active": false, "kinetic_energy": "O 65%, Co 33%", "motion": "stretches Co–O"}, {"frequency_cm-1": 598, "symmetry": "Ag", "relative_intensity": null, "raman_active": true, "kinetic_energy": "O 81%, Co 19%", "motion": "stretches Co–O"}, {"frequency_cm-1": 602, "symmetry": "Au", "relative_intensity": 71, "raman_active": false, "kinetic_energy": "O 65%, Co 21%", "motion": "stretches Co–O and Ni–O"}, {"frequency_cm-1": 603, "symmetry": "Au", "relative_intensity": 23, "raman_active": false, "kinetic_energy": "O 67%, Ni 19%", "motion": "stretches Ni–O and Co–O"}, {"frequency_cm-1": 606, "symmetry": "Au", "relative_intensity": 9, "raman_active": false, "kinetic_energy": "O 65%, Co 31%", "motion": "stretches Co–O"}, {"frequency_cm-1": 620, "symmetry": "Au", "relative_intensity": 0, "raman_active": false, "kinetic_energy": "O 99%", "motion": "stretches Co–O"}, {"frequency_cm-1": 621, "symmetry": "Au", "relative_intensity": 43, "raman_active": false, "kinetic_energy": "O 65%, Co 34%", "motion": "stretches Co–O"}, {"frequency_cm-1": 626, "symmetry": "Ag", "relative_intensity": null, "raman_active": true, "kinetic_energy": "O 100%", "motion": "stretches Ni–O"}, {"frequency_cm-1": 630, "symmetry": "Au", "relative_intensity": 0, "raman_active": false, "kinetic_energy": "O 100%", "motion": "stretches Co–O"}, {"frequency_cm-1": 630, "symmetry": "Ag", "relative_intensity": null, "raman_active": true, "kinetic_energy": "O 100%", "motion": "stretches Co–O"}, {"frequency_cm-1": 643, "symmetry": "Au", "relative_intensity": 1, "raman_active": false, "kinetic_energy": "O 65%, Ni 20%", "motion": "stretches Ni–O and Co–O"}]}, "structure": {"cell": {"a": 4.837, "b": 4.837, "c": 8.832, "alpha": 79.57, "beta": 84.75, "gamma": 60.48}, "sites": [["Ni", "1a", 0, 0, 0], ["Co", "1g", 0, 0.5, 0.5], ["Co", "2i", 0.3335, 0.3335, 0], ["Co", "2i", 0.3333, 0.8334, 0.5], ["O", "2i", 0.0002, 0.8689, 0.3927], ["O", "2i", 0.0005, 0.7025, 0.8932], ["O", "2i", 0.3302, 0.6339, 0.1076], ["O", "2i", 0.3331, 0.0351, 0.8932], ["O", "2i", 0.333, 0.4645, 0.6074], ["O", "2i", 0.3336, 0.2022, 0.3926]], "relaxed_in": "r²SCAN+U+rVV10 (U = 2.4 eV on Ni and 2.3 eV on Co)", "starting_structure": "a calculated one from the Materials Project"}, "ground_state": {"method": "r²SCAN+U+rVV10", "program": "dft", "energy_above_hull_meV_per_atom": 193, "magnetic_order": "antiferromagnetic"}, "notes_on_the_results": {"notes": ["The Born charges, as means over directions and each element's atoms, are 3.04 for Ni, 3.57 for Co and −1.74 for O. A line's dipole needn't follow from the mean Born charges, since their principal values run from 0.59 to 4.32 for Ni, from 1.07 to 5.07 for Co and from −2.51 to −0.44 for O.", "The remaining notes are on the crystal's structure and ground state.", "The crystal's relaxation began in space group C2/m with 18 atoms in the primitive cell, and didn't keep that symmetry."]}, "run_times": {"this_property": ["r²SCAN+U+rVV10 finite-difference Γ-point phonons with their ground state (36 atoms, 72 k-points, spin-polarised): 1.7 h on 16 vCPUs (Intel Xeon).", "r²SCAN+U+rVV10 single point with Berry-phase polarisation, 55 runs (36 atoms, 160 k-points, spin-polarised): 89 s to 7.8 min each on 16 vCPUs (Intel Xeon), summing to 4.7 h.", "HSE06 single point (36 atoms, 30 k-points, spin-polarised): 72 min on 16 vCPUs (Intel Xeon).", "HSE06 DFPT permittivity and Born charges with their ground state (36 atoms, 30 k-points, further k-points of its own for the field's response, spin-polarised): 50 min on 32 vCPUs (Intel Xeon).", "Together these used 148 vCPU-hours."]}}